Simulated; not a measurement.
{"formula": "Li2MnFe(BO3)2", "space_group": "Cc", "property": "Bader charges", "method": {"name": "r²SCAN+U (U = 1.7 eV on Mn and 2.5 eV on Fe), with Bader's analysis of the density", "program": "our DFT code", "known_error": "In our tests on over 100 crystals, our DFT code's and VASP's mean charges of an element differed by 0.01 e in the median, and by about 0.3 e at most, in perchlorates, where our DFT code's match a calculation with all the electrons."}, "notes": ["A Bader charge is not an oxidation state: in a salt it's usually smaller, and in an alloy it also counts how the atoms share the space.", "Our own script averages the atoms' charges, and gives any maximum of the density on a bond between two like atoms of a non-metal or metalloid to those atoms.", "The remaining notes are on the crystal's structure and ground state.", "In our tests on oxides, the gap in r²SCAN with a U missed measured ones by 0.5 eV on average, and was about as often too wide as too narrow.", "r²SCAN+U can choose the wrong magnetic order, or give one to a crystal that really has none."], "caution": "The crystal's structure or ground state is in some doubt; see the notes after the results.", "structure": {"cell": {"a": 5.184, "b": 8.931, "c": 10.244, "beta": 91.25}, "sites": [["Li", "4a", 0, 0.0049, 0], ["Li", "4a", 0.1759, 0.4888, 0.2472], ["Mn", "4a", 0.0037, 0.333, 0.5296], ["Fe", "4a", 0.1808, 0.1564, 0.2819], ["B", "4a", 0.0074, 0.3314, 0.0396], ["B", "4a", 0.1717, 0.1693, 0.7881], ["O", "4a", 0.0207, 0.0432, 0.8032], ["O", "4a", 0.0594, 0.3029, 0.7496], ["O", "4a", 0.1111, 0.1917, 0.0694], ["O", "4a", 0.1592, 0.4564, 0.0543], ["O", "4a", 0.2533, 0.1564, 0.4971], ["O", "4a", 0.4343, 0.1616, 0.815]], "relaxed_in": "r²SCAN+U (U = 1.7 eV on Mn and 2.5 eV on Fe)", "starting_structure": "a calculated one from the Materials Project"}, "values": {"mean_charges_e": {"Li": 0.9, "Mn": 1.52, "Fe": 1.46, "B": 2.41, "O": -1.6}, "mean_basin_volumes_Å3": {"Li": 3.0, "Mn": 10.8, "Fe": 10.7, "B": 1.5, "O": 14.7}}, "ground_state": {"method": "r²SCAN+U", "program": "our DFT code", "energy_above_hull_meV_per_atom": 2, "magnetic_order": "antiferromagnetic"}, "notes_on_the_results": {"notes": ["The remaining notes are on the crystal's structure and ground state.", "The lowest calculated mixture of competing phases rests on the fitted energy of Fe, with which that metal's compounds are usually off by 0.1 eV for each of its atoms, and seldom by over 0.3. Alloys and other metal-rich compounds of Fe are left out in r²SCAN+U, and one of them might lower the mixture."]}, "run_times": {"this_property": ["Our DFT code, r²SCAN+U single point with Bader charges (48 atoms, 90 k-points, spin-polarised): 59 s on 16 vCPUs (AMD EPYC)."]}}